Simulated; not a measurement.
{"formula": "SrMg3Zn3", "space_group": "P6_3/m", "property": "plasma frequency and Fermi velocity", "method": {"name": "r²SCAN", "program": "The DFT code and BoltzTraP2 26.3.1", "known_error": "In our tests on 28 metals, its plasma frequencies missed the measured ones by 13% in the median and were mostly too high, most of all in the magnets Fe and FeSn, at 1.7 and 2.6 times the measured."}, "notes": ["BoltzTraP2 interpolated the bands from 585 irreducible k-points. The sums over the Fermi surface are at 300 K, without spin–orbit coupling. The plasma frequency is Drude's, unscreened. All electrons are taken to have one mean free path λ, which isn't calculated. Correlations that make electrons heavier are left out."], "structure": {"cell": {"a": 8.761, "c": 4.652}, "sites": [["Sr", "2c", "1/3", "2/3", 0.25], ["Mg", "6h", 0.2606, 0.0334, 0.25], ["Zn", "6h", 0.4589, 0.4008, 0.25]], "relaxed_in": "r²SCAN", "starting_structure": "a calculated one from the Alexandria database"}, "values": {"plasma_frequency_eV": 4.12, "rms_fermi_velocity_1e5_m_per_s": 5.22, "resistivity_times_mean_free_path_1e-16_ohm_m2": 16.9, "lowest_plasma_frequency_eV": 3.99, "highest_plasma_frequency_eV": 4.19, "resistivity_times_mean_free_path_along_best_axis_1e-16_ohm_m2": 16.6, "resistivity_times_mean_free_path_along_worst_axis_1e-16_ohm_m2": 17.0}, "ground_state": {"method": "r²SCAN", "program": "dft", "energy_above_hull_meV_per_atom": 98, "magnetic_order": "none"}, "notes_on_the_results": {"notes": ["The plasma frequency is 4.19 eV in the ab plane and 3.99 along c, with a root mean square of 4.12. On their own k-mesh, these sums have 0.53 states per eV and atom at the Fermi level.", "The resistivity times λ is 17.0 × 10⁻¹⁶ Ω m² in the ab plane and 16.6 along c, with a harmonic mean of 16.9."]}, "run_times": {"this_property": ["r²SCAN single point with band energies, 7 runs (14 atoms, 225 k-points): from 14 s (bands at 96 k-points) to 49 s (bands at 585 k-points) on 16 vCPUs (Intel Xeon), summing to 2.9 min.", "BoltzTraP2, band interpolation and Boltzmann transport, 4 runs (14 atoms, 9 bands): from 5 s (36 irreducible k-points) to 8 s (585 irreducible k-points) on 4 vCPUs (Intel Xeon), summing to 28 s.", "Together these used 48 vCPU-minutes."]}}